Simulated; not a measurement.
{"material": "amorphous Si₅₇Al₃₈B₅ oxide", "family": "silicate glasses and oxynitrides", "design": {"base": "Si", "second": "Al", "second_percent": 38, "third": "B", "third_percent": 5, "fourth": null, "fourth_percent": 0, "nitrogen": 0}, "nominal_atomic_percent": {"Al": 13.64, "B": 1.8, "O": 64.09, "Si": 20.47}, "method": "One cell of this glass, which learned potentials quenched from the melt and DFT then relaxed. One cell's values scatter about the glass's. Springs kept the hot anions from pairing. So fast a quench leaves more disorder than a real glass has, and the composition may really crystallise or unmix. VASP then calculated the cells in r²SCAN+rVV10 at one k-point, without spin. A learned potential proposes how the ions follow a strain or a field, and directions in which it slides are pinned. That can leave one cell's modulus a fifth too high. The moduli are Voigt's averages, an upper bound. Neighbours are counted within 1.32 times the cation's usual distance to its three nearest anions, and their means are over the cations. The mean bond length averages each kind of bond's median. The formation energy is from the elements' crystals and molecules, with no correction. The electrons' responses are plain r²SCAN's. The spectrum is of independent electrons on a finer mesh, with the empty bands raised by HSE06's shift. Tauc's line is fitted where α is 30,000 to 200,000 per cm, and no gap is given where it ends well below the cells' lowest transitions. The index is at 633 nm, from ε∞ in a finite field, with that spectrum's dispersion.", "check_against_measurements": {"summary": "Against measurements on dense films and bulk glasses of oxides and oxynitrides, this method's mean error, and its root-mean-square error in a change, were: density 1% low and 5% (45 cases); Young's modulus 18% low and 21% (29 cases); index 1% high and 3% (34 cases); dielectric constant κ 3% low and 37% (76 cases); Tauc gap 13% low and 23% (31 cases, and 1 with no value). Over amorphous materials of all sorts, they were 1% high and 2% for 50 bond lengths, and 1% high and 13% for 53 coordination numbers. No formation energy or thermal conductivity was compared.", "properties": {"density": {"bar": "met", "least_change_taken_as_resolved": "12%"}, "Young's modulus": {"bar": "missed, with an error in a change of 21% (23% among films), against a bar of 11% and 64% for predicting no change", "least_change_taken_as_resolved": "26%"}, "refractive index": {"bar": "missed, with an error in a change of 4.1% among films, against a bar of 3.5% and 19% for predicting no change", "least_change_taken_as_resolved": "7%"}, "dielectric constant κ": {"bar": "missed, with an error in a change of 37% (45% among films), against a bar of 15% and 90% for predicting no change", "least_change_taken_as_resolved": "57%"}, "Tauc gap": {"bar": "missed, with an error in a change of 23%, against a bar of 9% and 39% for predicting no change", "least_change_taken_as_resolved": "26%"}, "mean bond length": {"bar": "missed, with an error in a change of 2.7% among films, against a bar of 2% and 22% for predicting no change", "least_change_taken_as_resolved": "4%"}, "mean coordination number": {"bar": "missed, with an error in a change of 13% (15% among films), against a bar of 10% and 69% for predicting no change", "least_change_taken_as_resolved": "17%"}}}, "atoms_in_the_cell": {"Al": 14, "B": 2, "O": 66, "Si": 21}, "density_g_per_cm3": 2.423, "youngs_modulus_gpa": 85.528, "mean_coordination": 4.054, "mean_bond_length_angstrom": 1.67, "formation_energy_ev_per_atom": -2.975, "static_dielectric_constant": 5.098, "refractive_index": 1.521, "tauc_gap_ev": 6.135, "bulk_modulus_gpa": 56.537, "shear_modulus_gpa": 34.27, "electronic_dielectric_constant": 2.284, "hse06_gap_between_levels_at_gamma_ev": 5.088, "failures": [], "structure_from_the_learned_potential": {"cubic_cell_side_angstrom": 11.213, "positions_angstrom": {"Al": [[8.87, 0.642, 1.965], [8.165, 3.228, 9.096], [0.045, 7.811, 8.2], [10.346, 10.361, 8.326], [9.417, 1.178, 10.333], [3.541, 4.886, 5.983], [5.135, 3.73, 0.171], [9.14, 5.802, 7.572], [2.784, 5.84, 3.571], [10.552, 3.727, 4.28], [4.074, 8.299, 10.2], [8.124, 8.281, 7.349], [4.396, 7.93, 2.166], [10.224, 2.668, 7.405]], "B": [[11.205, 6.551, 4.179], [1.664, 3.909, 7.689]], "O": [[2.861, 8.75, 2.306], [8.527, 4.519, 1.716], [0.661, 9.53, 8.788], [4.736, 0.998, 5.774], [6.379, 4.868, 0.326], [8.993, 4.044, 7.517], [3.291, 6.778, 9.888], [9.616, 10.831, 9.771], [0.681, 0.526, 2.164], [1.218, 6.968, 3.593], [2.955, 9.595, 10.159], [5.164, 2.004, 3.523], [5.294, 8.463, 9.023], [8.652, 3.684, 4.107], [5.159, 8.395, 0.516], [6.344, 10.863, 4.047], [6.724, 9.198, 7.004], [3.953, 6.296, 2.414], [7.702, 1.675, 10.241], [9.038, 1.014, 3.641], [10.202, 7.455, 4.257], [6.134, 10.773, 10.974], [10.994, 0.593, 7.423], [0.394, 9.309, 2.855], [1.468, 0.588, 9.538], [9.648, 2.217, 8.955], [8.429, 6.607, 0.198], [6.251, 4.271, 3.107], [1.599, 7.741, 7.217], [11.055, 5.291, 4.624], [9.726, 9.003, 7.424], [4.034, 3.606, 1.715], [4.755, 10.776, 7.905], [1.977, 4.651, 8.776], [3.092, 6.477, 5.335], [7.927, 8.745, 4.289], [8.393, 6.897, 6.168], [9.671, 10.4, 1.558], [1.479, 2.681, 0.959], [2.082, 4.067, 6.447], [4.301, 4.24, 9.817], [10.986, 2.87, 2.918], [7.945, 6.168, 3.697], [0.74, 10.014, 0.23], [10.298, 7.806, 9.831], [4.13, 8.546, 6.634], [8.7, 4.336, 10.285], [10.013, 2.482, 5.602], [4.673, 4.732, 7.238], [6.543, 3.508, 8.623], [7.725, 8.79, 10.539], [7.117, 9.508, 1.866], [8.167, 6.983, 8.656], [7.31, 1.148, 1.494], [4.298, 2.224, 8.084], [7.184, 1.818, 5.328], [2.397, 4.903, 0.163], [3.924, 4.294, 4.343], [10.756, 6.227, 7.664], [0.81, 2.757, 7.888], [1.836, 4.574, 2.796], [10.043, 1.696, 0.767], [2.193, 8.934, 4.899], [2.476, 0.759, 7.083], [5.307, 2.057, 11.173], [5.413, 8.435, 3.469]], "Si": [[5.867, 1.048, 4.648], [0.049, 10.318, 1.647], [8.765, 7.578, 10.156], [8.618, 7.326, 4.591], [2.71, 7.968, 6.124], [2.341, 3.958, 1.447], [6.679, 9.379, 3.437], [2.939, 5.261, 9.912], [0.207, 1.975, 1.683], [5.019, 3.646, 8.352], [4.829, 3.549, 3.232], [6.569, 1.094, 0.065], [7.98, 5.069, 0.268], [4.098, 0.848, 7.242], [8.633, 2.095, 4.695], [7.785, 4.699, 3.109], [1.718, 8.616, 3.39], [1.214, 1.079, 8.015], [6.586, 9.328, 0.336], [1.498, 10.184, 10.038], [5.235, 9.224, 7.631]]}}, "structure_relaxed_by_dft": {"cubic_cell_side_angstrom": 11.19, "positions_angstrom": {"Al": [[8.838, 0.632, 1.966], [8.155, 3.219, 9.078], [0.046, 7.782, 8.182], [10.323, 10.336, 8.298], [9.397, 1.165, 10.313], [3.54, 4.89, 5.966], [5.115, 3.736, 0.165], [9.117, 5.771, 7.554], [2.785, 5.828, 3.557], [10.545, 3.707, 4.282], [4.07, 8.289, 10.182], [8.107, 8.252, 7.339], [4.394, 7.912, 2.16], [10.203, 2.646, 7.392]], "B": [[0.007, 6.532, 4.175], [1.655, 3.92, 7.664]], "O": [[2.867, 8.74, 2.306], [8.516, 4.487, 1.705], [0.663, 9.514, 8.76], [4.714, 0.989, 5.76], [6.368, 4.866, 0.318], [8.968, 4.017, 7.493], [3.271, 6.782, 9.872], [9.578, 10.797, 9.735], [0.674, 0.506, 2.15], [1.229, 6.95, 3.579], [2.961, 9.594, 10.138], [5.156, 2.001, 3.507], [5.292, 8.442, 9.005], [8.641, 3.669, 4.098], [5.148, 8.382, 0.515], [6.329, 10.837, 4.046], [6.719, 9.181, 6.988], [3.951, 6.28, 2.396], [7.687, 1.676, 10.217], [9.002, 0.997, 3.639], [10.197, 7.444, 4.27], [6.114, 10.755, 10.948], [10.96, 0.596, 7.405], [0.38, 9.27, 2.836], [1.45, 0.598, 9.529], [9.649, 2.22, 8.957], [8.427, 6.602, 0.223], [6.242, 4.27, 3.102], [1.598, 7.72, 7.211], [11.045, 5.272, 4.62], [9.715, 8.966, 7.409], [4.026, 3.603, 1.708], [4.764, 10.769, 7.909], [1.963, 4.654, 8.756], [3.093, 6.479, 5.318], [7.921, 8.732, 4.286], [8.379, 6.874, 6.161], [9.633, 10.369, 1.536], [1.48, 2.663, 0.952], [2.071, 4.085, 6.421], [4.287, 4.247, 9.794], [10.964, 2.851, 2.915], [7.949, 6.159, 3.677], [0.731, 9.968, 0.221], [10.296, 7.78, 9.822], [4.118, 8.553, 6.622], [8.689, 4.351, 10.246], [9.995, 2.467, 5.595], [4.671, 4.737, 7.221], [6.532, 3.495, 8.611], [7.71, 8.772, 10.516], [7.106, 9.495, 1.864], [8.157, 6.963, 8.648], [7.286, 1.156, 1.491], [4.269, 2.234, 8.068], [7.158, 1.819, 5.329], [2.382, 4.897, 0.166], [3.916, 4.293, 4.333], [10.736, 6.196, 7.651], [0.814, 2.754, 7.862], [1.832, 4.557, 2.801], [10.016, 1.68, 0.765], [2.166, 8.927, 4.894], [2.466, 0.736, 7.074], [5.285, 2.066, 11.136], [5.409, 8.406, 3.467]], "Si": [[5.846, 1.048, 4.637], [0.034, 10.279, 1.633], [8.757, 7.562, 10.147], [8.613, 7.312, 4.586], [2.702, 7.96, 6.111], [2.331, 3.946, 1.445], [6.668, 9.36, 3.436], [2.92, 5.261, 9.893], [0.207, 1.964, 1.678], [5.008, 3.65, 8.339], [4.82, 3.546, 3.219], [6.545, 1.102, 0.06], [7.971, 5.062, 0.267], [4.087, 0.853, 7.232], [8.61, 2.084, 4.694], [7.778, 4.685, 3.1], [1.711, 8.599, 3.378], [1.205, 1.083, 7.998], [6.571, 9.312, 0.334], [1.497, 10.168, 10.015], [5.23, 9.218, 7.619]]}}, "run_times": ["melt and quench on the learned potential PET-MAD-S 1.6 (with VASP's single points, to correct its pressure), 6 runs (103 atoms): 2,773 to 6,053 s each on 4 vCPUs (AMD EPYC, Intel Xeon).", "r²SCAN+rVV10 relaxation in VASP, 6 runs (103 atoms): 234 to 456 s each on 16 vCPUs (AMD EPYC, Intel Xeon).", "r²SCAN response to a field in VASP, 4 runs (103 atoms): 861 to 1,217 s each on 16 vCPUs (AMD EPYC).", "r²SCAN+rVV10 force constants in VASP, 4 runs (103 atoms): 351 to 691 s each on 16 vCPUs (AMD EPYC, Intel Xeon).", "r²SCAN+rVV10 elastic constants in VASP, 6 runs (103 atoms): 544 to 913 s each on 16 vCPUs (AMD EPYC).", "HSE06 levels in VASP, 4 runs (103 atoms): 91 to 144 s each on 16 vCPUs (AMD EPYC, Intel Xeon).", "r²SCAN optical spectrum in VASP, 4 runs (103 atoms): 426 to 821 s each on 16 vCPUs (AMD EPYC).", "r²SCAN response to a field in VASP (again, by damped steps, as the Born charges had missed their sum rule), 2 runs (103 atoms): 1,517 to 1,586 s each on 16 vCPUs (AMD EPYC)."]}